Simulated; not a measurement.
{"formula": "C12H16N2", "space_group": "P2_1/c", "property": "effective masses", "method": {"name": "r²SCAN+rVV10 without spin–orbit coupling or phonons, as the bare bands' conductivity masses, averaged over each edge's carriers at 300 K", "program": "The DFT code and BoltzTraP2 26.3.1"}, "notes": ["A carrier's mass is the harmonic mean over directions.", "The distance to the next band is the least at one k-point, among the states within 0.1 eV of the edge.", "Values are capped at 50 mₑ. A heavier mass is only rough, and the interpolation's noise can make it far too light.", "Coordinates of k are in the reciprocal axes of the conventional cell.", "The remaining notes are on the crystal's structure and ground state.", "In a crystal of molecules, the gap in r²SCAN+rVV10 was typically 35 to 45% narrower than by G₀W₀ in our tests."], "values": {"electron_mass_mₑ": 14, "electron_masses_by_direction_mₑ": {"at 5° from c": 8.0, "along b": 12, "at 5° from the normal to the bc plane": "over 50"}, "electron_density_of_states_mass_mₑ": 12, "effective_density_of_conduction_states_at_300_K_per_cm3": 1.1e+21, "conduction_bottom_at": "Γ", "distance_to_the_next_conduction_band_eV": 0.0, "hole_mass_mₑ": 3.5, "hole_masses_by_direction_mₑ": {"at 2° from the normal to the bc plane": 2.1, "along b": 3.1, "at 2° from c": 17}, "hole_density_of_states_mass_mₑ": 4.5, "effective_density_of_valence_states_at_300_K_per_cm3": 2.4e+20, "valence_top_at": "zone-boundary point k = (0.5, 0, 0)", "distance_to_the_next_valence_band_eV": 0.0}, "structure": {"cell": {"a": 7.09, "b": 8.14, "c": 10.563, "beta": 120.91}, "sites": [["C", "4e", 0.003, 0.079, 0.045], ["C", "4e", 0.1218, 0.0346, 0.2011], ["C", "4e", 0.1202, 0.2221, 0.0205], ["C", "4e", 0.2295, 0.6338, 0.4962], ["C", "4e", 0.22, 0.1417, 0.6317], ["C", "4e", 0.3649, 0.2437, 0.1078], ["H", "4e", 0.0369, 0.2595, 0.9055], ["H", "4e", 0.2188, 0.748, 0.4391], ["H", "4e", 0.2172, 0.1542, 0.7329], ["H", "4e", 0.1994, 0.0179, 0.5891], ["H", "4e", 0.3278, 0.6557, 0.6149], ["H", "4e", 0.3114, 0.5409, 0.4671], ["H", "4e", 0.4601, 0.1543, 0.1934], ["H", "4e", 0.4427, 0.2078, 0.5505], ["N", "4e", 0.2129, 0.0039, 0.3254]], "relaxed_in": "r²SCAN+rVV10", "starting_structure": "a measured one from the Crystallography Open Database"}, "ground_state": {"method": "r²SCAN+rVV10", "program": "dft", "energy_above_hull_meV_per_atom": 220, "magnetic_order": "none"}, "notes_on_the_results": {"notes": ["Electrons, whose edge lies at Γ: 8.00 mₑ at 5° from c, 11.8 along b and 98 at 5° from the normal to the bc plane, with a harmonic mean of 13.6. Their density-of-states mass, with all bands and valleys, is 12.3 mₑ. At the edge's own wavevector, the next band lies 0.13 eV higher. Among the states within 0.1 eV of the edge, that vertical distance falls to zero.", "The remaining notes are on the crystal's structure and ground state.", "Its volume ends 11% smaller than in the measured structure from which it began. The calculation leaves out thermal and zero-point expansion."], "on_the_method": {"known_error": "We have no test on crystals of molecules or on bands as narrow as its electrons' and holes', whose masses depend strongly on the functional, and whose real carriers often hop as small polarons."}}, "run_times": {"this_property": ["r²SCAN+rVV10 single point with band energies, 6 runs (60 atoms, 24 k-points): from 9 s (bands at 40 k-points) to 43 s (bands at 320 k-points) on 16 vCPUs (AMD EPYC), summing to 2.4 min.", "BoltzTraP2, band interpolation and Boltzmann transport (60 atoms, 8 bands, 572 irreducible k-points): 23 s on 4 vCPUs (AMD EPYC).", "Together these used 39 vCPU-minutes."]}}